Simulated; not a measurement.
{"series": "cyclo[C(CH3)(O)CHCHCHCH]* → CH3C(O)CHCHCHCH*, on the clean faces of conductors", "what_changes": "the face", "about": "These values are gathered from the members' own records, and the series may have further members that aren't given here. A pair of members is compared in the methods that have both. The methods disagree on it if two put it in opposite orders, each by more than any stated margin, and it's otherwise too close to tell if one is within that margin. Signs are counted likewise. A percentage is null where the mean size is within the margin. Agreement between methods doesn't show that they're right.", "quantities": [{"quantity": "the reaction's energy, in eV", "methods_and_checks": ["Plane-wave PAW DFT. rev-vdW-DF2 made the structures and vibrations, from starts that learned potentials proposed, and r²SCAN+rVV10, optB88-vdW and RPBE are single points on those structures. optB88-vdW is close kin to rev-vdW-DF2, so their agreement shows little, and RPBE has no dispersion, so it binds large fragments too weakly. A star marks what is adsorbed. Each fragment is alone in its cell on a clean face, where a film that grows is crowded and rough. Energies are electronic, with no zero-point energy unless they say so. Against 9 binding energies of H, O and small molecules on Ru, Rh and Ir, derived from measurements, the mean absolute error was 0.33 eV (29% of the mean size) in rev-vdW-DF2, 0.49 (43%) in r²SCAN+rVV10, 0.33 (29%) in optB88-vdW and 0.29 (25%) in RPBE. In rev-vdW-DF2, all of them were too strong. RPBE's error is mostly that of NH₃ and two alkanes, which it binds too weakly or not at all. In rev-vdW-DF2, 7 differences between them of over 0.2 eV (0.61 on average) were 25% off, and 100% had the right sign. So rev-vdW-DF2 missed our pass mark (0.2 eV and 25%, with differences under 50% off and 85% right in sign). Trends between faces are barely tested. No measured case had a halogen, a precursor or a large ligand, or was on Mo or a compound."], "members": [{"member": "Ir(111)", "rev-vdW-DF2": -0.12, "r²SCAN+rVV10": -0.23, "optB88-vdW": -0.11, "RPBE": -0.18}, {"member": "Ir(211)", "rev-vdW-DF2": -0.1, "r²SCAN+rVV10": -0.14, "optB88-vdW": -0.08, "RPBE": 0.02}, {"member": "Pt(111)", "rev-vdW-DF2": -0.28, "r²SCAN+rVV10": -0.32, "optB88-vdW": -0.34, "RPBE": -0.45}, {"member": "Rh(111)", "rev-vdW-DF2": -0.39, "r²SCAN+rVV10": -0.55, "optB88-vdW": -0.37, "RPBE": -0.23}, {"member": "Rh(211)", "rev-vdW-DF2": -0.34, "r²SCAN+rVV10": -0.43, "optB88-vdW": -0.34, "RPBE": -0.33}, {"member": "Ru(0001)", "rev-vdW-DF2": -0.52, "r²SCAN+rVV10": -0.69, "optB88-vdW": -0.47, "RPBE": -0.33}], "agreement": {"margin": 0.05, "all methods but RPBE": {"on_each_member's_sign": {"agree": 6, "disagree": 0}, "on_each_pair's_order": {"agree": 11, "disagree": 0, "too_close_to_tell": 4}}, "all methods": {"on_each_member's_sign": {"agree": 5, "disagree": 0, "too_close_to_tell": 1}, "on_each_pair's_order": {"agree": 8, "disagree": 4, "too_close_to_tell": 3}}, "r²SCAN+rVV10 against rev-vdW-DF2": {"on_each_member's_sign": {"agree": 6, "disagree": 0}, "on_each_pair's_order": {"agree": 13, "disagree": 0, "too_close_to_tell": 2}, "mean_difference": -0.102, "mean_absolute_difference_as_percent_of_the_mean_size": 34.9, "mean_absolute_difference_in_changes_between_members_as_percent_of_their_mean_size": 34.7}, "optB88-vdW against rev-vdW-DF2": {"on_each_member's_sign": {"agree": 6, "disagree": 0}, "on_each_pair's_order": {"agree": 11, "disagree": 0, "too_close_to_tell": 4}, "mean_difference": 0.00667, "mean_absolute_difference_as_percent_of_the_mean_size": 9.1, "mean_absolute_difference_in_changes_between_members_as_percent_of_their_mean_size": 20.9}, "RPBE against rev-vdW-DF2": {"on_each_member's_sign": {"agree": 5, "disagree": 0, "too_close_to_tell": 1}, "on_each_pair's_order": {"agree": 8, "disagree": 3, "too_close_to_tell": 4}, "mean_difference": 0.0417, "mean_absolute_difference_as_percent_of_the_mean_size": 40.6, "mean_absolute_difference_in_changes_between_members_as_percent_of_their_mean_size": 86.5}}}, {"quantity": "the barrier, as the rise from the reactants to the highest of them, the top and the products, in eV", "methods_and_checks": ["Plane-wave PAW DFT. rev-vdW-DF2 made the structures and vibrations, from starts that learned potentials proposed, and r²SCAN+rVV10, optB88-vdW and RPBE are single points on those structures. optB88-vdW is close kin to rev-vdW-DF2, so their agreement shows little, and RPBE has no dispersion, so it binds large fragments too weakly. A star marks what is adsorbed. Each fragment is alone in its cell on a clean face, where a film that grows is crowded and rough. Energies are electronic, with no zero-point energy unless they say so. Against 15 barriers of small molecules on Ru, Rh, Ir and NiAl, derived from measurements (three are those of functionals that match molecular beams, one of them RPBE), the mean absolute error was 0.41 eV (46% of the mean size) in rev-vdW-DF2, 0.50 (55%) in r²SCAN+rVV10, 0.35 (39%) in optB88-vdW and 0.16 (18%) in RPBE. On average rev-vdW-DF2 put the 7 from the gas 0.56 eV (77%) too low, the 5 splittings on the surface 0.29 eV (31%) too low and the 3 recombinations 0.28 eV (22%) too high. In rev-vdW-DF2, 29 differences between them of over 0.2 eV (0.87 on average) were 58% off, and 86% had the right sign. So rev-vdW-DF2 missed our pass mark (0.2 eV and 25%, with differences under 50% off and 85% right in sign). RPBE met it. Trends between faces are barely tested. No measured case had a halogen, a precursor or a large ligand, or was on Mo or a silicide."], "members": [{"member": "Ir(111)", "rev-vdW-DF2": 0.75, "r²SCAN+rVV10": 0.77, "optB88-vdW": 0.75, "RPBE": 0.75}, {"member": "Ir(211)", "rev-vdW-DF2": 1.08, "r²SCAN+rVV10": 1.14, "optB88-vdW": 1.06, "RPBE": 1.18}, {"member": "Pt(111)", "rev-vdW-DF2": 0.84, "r²SCAN+rVV10": 0.89, "optB88-vdW": 0.82, "RPBE": 0.83}, {"member": "Rh(111)", "rev-vdW-DF2": 0.7, "r²SCAN+rVV10": 0.7, "optB88-vdW": 0.69, "RPBE": 0.7}, {"member": "Rh(211)", "rev-vdW-DF2": 0.8, "r²SCAN+rVV10": 0.77, "optB88-vdW": 0.85, "RPBE": 0.87}, {"member": "Ru(0001)", "rev-vdW-DF2": 0.62, "r²SCAN+rVV10": 0.6, "optB88-vdW": 0.67, "RPBE": 0.81}], "agreement": {"margin": 0.05, "all methods but RPBE": {"on_each_member's_sign": {"agree": 6, "disagree": 0}, "on_each_pair's_order": {"agree": 11, "disagree": 0, "too_close_to_tell": 4}}, "all methods": {"on_each_member's_sign": {"agree": 6, "disagree": 0}, "on_each_pair's_order": {"agree": 9, "disagree": 2, "too_close_to_tell": 4}}, "r²SCAN+rVV10 against rev-vdW-DF2": {"on_each_member's_sign": {"agree": 6, "disagree": 0}, "on_each_pair's_order": {"agree": 12, "disagree": 0, "too_close_to_tell": 3}, "mean_difference": 0.0133, "mean_absolute_difference_as_percent_of_the_mean_size": 3.8, "mean_absolute_difference_in_changes_between_members_as_percent_of_their_mean_size": 24.5}, "optB88-vdW against rev-vdW-DF2": {"on_each_member's_sign": {"agree": 6, "disagree": 0}, "on_each_pair's_order": {"agree": 11, "disagree": 0, "too_close_to_tell": 4}, "mean_difference": 0.00833, "mean_absolute_difference_as_percent_of_the_mean_size": 3.1, "mean_absolute_difference_in_changes_between_members_as_percent_of_their_mean_size": 20.6}, "RPBE against rev-vdW-DF2": {"on_each_member's_sign": {"agree": 6, "disagree": 0}, "on_each_pair's_order": {"agree": 9, "disagree": 2, "too_close_to_tell": 4}, "mean_difference": 0.0583, "mean_absolute_difference_as_percent_of_the_mean_size": 7.7, "mean_absolute_difference_in_changes_between_members_as_percent_of_their_mean_size": 49.5}}}]}